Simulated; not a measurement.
{"formula": "GaAlSb2", "space_group": "I-42d", "property": "self-trapping of a carrier as a small polaron", "of": {"carrier": "electron"}, "method": {"name": "r²SCAN+rVV10 supercell at one k-point, searched from several distortions in PBEsol, with the carrier's self-interaction avoided by taking its energy from an orbital of the distorted, neutral cell and its forces from a run with a twentieth of it", "program": "VASP 6.6.1, with our DFT code for the permittivities", "known_error": "In 34 cases in oxides and halides, of which only three were free holes, it agreed with measurement on whether a carrier traps itself."}, "notes": ["A starting distortion around a single atom was calculated for Ga, and for no other element.", "The values leave out spin–orbit coupling.", "The remaining notes are on the crystal's structure and ground state.", "Without spin–orbit coupling, a narrow gap in r²SCAN+rVV10 of a compound of Sb, Te, Hg or Tl can be too wide as well as too narrow.", "With spin–orbit coupling a gap in r²SCAN+rVV10 is usually too narrow, so it needn't be nearer the real one than the gap without."], "values": {"trapping_energy_eV": 0.0}, "structure": {"cell": {"a": 6.141, "c": 12.228}, "sites": [["Ga", "4a", 0, 0, 0], ["Al", "4b", 0, 0, 0.5], ["Sb", "8d", 0.2476, 0.25, 0.125]], "relaxed_in": "r²SCAN+rVV10", "starting_structure": "a calculated one from the Alexandria database"}, "ground_state": {"method": "r²SCAN+rVV10", "program": "our DFT code", "energy_above_hull_meV_per_atom": 3, "magnetic_order": "none"}, "notes_on_the_results": {"notes": ["The supercell has 48 atoms, and its images lie 11.5 Å apart. In that cell, at one mean-value k-point, away from Γ, VASP relaxed one starting distortion with PBEsol, in which it never bound the electron, and then that one with r²SCAN+rVV10. In r²SCAN+rVV10, at that k-point, the undistorted cell's lowest empty orbital is 46% on Sb, 41% on Ga and 13% on Al, counting only what lies within spheres about the atoms, which would miss much of it if it is s-like.", "No self-trapped electron was found. From the likeliest starting structure it spread too far to count as localised in both functionals, even when the forces that it exerts on the atoms were artificially increased. So the trapping energy is given as 0. A large polaron, wider than the cell, isn't ruled out."]}, "run_times": {"this_property": ["Our DFT code, r²SCAN single point, 2 runs (8 atoms): 7 s (36 k-points) and 7 s (200 k-points) on 4 vCPUs (AMD EPYC).", "Our DFT code, r²SCAN single point with band energies, 2 runs (8 atoms, 36 k-points): 8 s (bands at 31 k-points) and 10 s (bands at 49 k-points) on 4 vCPUs (AMD EPYC).", "Our DFT code, r²SCAN DFPT Γ-point phonons, permittivity and Born charges with their ground state (8 atoms, 5×5×5 k-mesh, 9×9×9 k-mesh for the density and further k-points of its own for the field's response): 80 s on 16 vCPUs (AMD EPYC)."]}}